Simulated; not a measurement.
{"formula": "Sr2PtAu2", "space_group": "C2/m", "property": "orbital make-up of the electronic states", "method": {"name": "r²SCAN, with Löwdin's projections of the states", "program": "our DFT code", "known_error": "In our tests on 61 crystals, our DFT code and VASP agreed within 0.05 eV on a centre and 1 point on a share nine times in ten, but another choice of orbitals often changes a share by 10 to 60% of itself, and typically moves a centre by 0.1 eV, or by 0.3 for an early metal's d and 0.7 for a metal's p."}, "notes": ["Our DFT code projects the states on free atoms' orbitals, made orthogonal by Löwdin's method, and our own script averages over energy, so counts and shares are approximate.", "A shell's centre is the mean energy of the middle 80% of its filled states, over all its element's atoms, and its marks are the means around their 10% and 90% points. Its count includes its share of the bonds, so a formally empty shell has one too.", "Energies are from the Fermi level, and states are counted down to −12 eV. A shell may have gaps between its marks, so its centre is a mean and needn't be a level. Weight in a distant band can pull a mark far out, and the centre too.", "Densities of states are of both spins, and are converged to about 5%, except beside narrow peaks and in dips. Those at the Fermi level are averaged over about 0.1 eV, so beside a steep edge they take in its tail.", "The empty d shell of Sr is projected on for the shares, and not for the counts.", "The d shell of Sr is wide enough to take in part of the neighbours' states, so its weight at the Fermi level can be too high.", "These states are calculated without spin–orbit coupling, which would split Au 5d and Pt 5d."], "caution": "Some of these results are doubtful; see the notes after them.", "values": {"filled_shells": {"Pt 5d": {"electrons_per_atom": 9.5, "centre_eV": -2.49, "lower_mark_eV": -4.8, "upper_mark_eV": -1.5}, "Au 5d": {"electrons_per_atom": 9.8, "centre_eV": -4.54, "lower_mark_eV": -5.4, "upper_mark_eV": -3.1}}, "states_at_the_fermi_level_per_eV_per_atom": 0.31, "mean_states_per_eV_per_atom_in_ranges_from_the_fermi_level": {"−1.5 to 0 eV": 0.38, "−0.3 to 0 eV": 0.3, "0 to 0.3 eV": 0.33, "0 to 1.5 eV": 0.5}, "shares_at_the_fermi_level_percent": {"Sr 4d": 38, "Pt 5d": 13, "Au 5d": 7, "the rest": 42}, "states_at_the_fermi_level_per_eV_per_atom_of_its_element": {"Sr 4d": 0.29, "Pt 5d": 0.2, "Au 5d": 0.055}}, "structure": {"cell": {"a": 11.382, "b": 4.424, "c": 11.99, "beta": 118}, "sites": [["Sr", "4i", 0.053, 0, 0.3615], ["Sr", "4i", 0.1977, 0, 0.1133], ["Pt", "4i", 0.2738, 0, 0.6894], ["Au", "4i", 0.3695, 0, 0.4161], ["Au", "4i", 0.4785, 0, 0.112]], "relaxed_in": "r²SCAN", "starting_structure": "a calculated one from the Alexandria database"}, "ground_state": {"method": "r²SCAN", "program": "our DFT code", "energy_above_hull_meV_per_atom": 44, "magnetic_order": "none"}, "notes_on_the_results": {"notes": ["Within 1.5 eV of the Fermi level the density of states, per eV and atom and averaged over about 0.1 eV, is highest (0.69) at the upper end of that range. Within 1.5 eV of the Fermi level it is lowest (0.23) at −0.55 eV.", "The rest of the states lies in shells that aren't named, such as most elements' outer s, or in no orbital, as between the atoms. At the Fermi level it is so large that the named shells are a poor description. Most metals' empty p shells aren't projected on, so their neighbours' counts and shares take in part of that weight."]}, "run_times": {"this_property": ["Our DFT code, r²SCAN single point with density of states, 2 runs (10 atoms, 9×9×9 k-mesh, 16×16×16 k-mesh for the density of states): 1.9 to 2.4 min each on 16 vCPUs (AMD EPYC).", "Of these, the runs added for the analysis of the shells (methods run: r²SCAN) used 38 vCPU-minutes.", "Of these, the runs added for the analysis of the Fermi level (methods run: r²SCAN) used 31 vCPU-minutes.", "A calculation may also rest on runs that weren't added for it."]}}